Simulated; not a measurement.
{"material": "amorphous Y₈₆La₈Al₆ oxide", "family": "amorphous high-κ oxides", "design": {"base": "Y", "second": "Al", "second_percent": 6, "third": "La", "third_percent": 8, "fourth": null, "fourth_percent": 0, "nitrogen": 0}, "nominal_atomic_percent": {"Al": 2.4, "La": 3.2, "O": 60.0, "Y": 34.4}, "method": "One cell of this glass, which learned potentials quenched from the melt and DFT then relaxed. One cell's values scatter about the glass's. Springs kept the hot anions from pairing. So fast a quench leaves more disorder than a real glass has, and the composition may really crystallise or unmix. VASP then calculated the cells in r²SCAN+rVV10 at one k-point, without spin. A cell counts as relaxed if no force is over 0.15 eV/Å. A learned potential proposes how the ions follow a strain or a field, and directions in which it slides are pinned. That can leave one cell's modulus a fifth too high. The moduli are Voigt's averages, an upper bound. Neighbours are counted within 1.32 times the cation's usual distance to its three nearest anions, and their means are over the cations. The mean bond length averages each kind of bond's median. The formation energy is from the elements' crystals and molecules, whose runs had their own cutoff and k-meshes, with no correction. The electrons' responses are plain r²SCAN's. The spectrum is of independent electrons on a finer mesh, with the empty bands raised by HSE06's shift. Tauc's line is fitted where α is 30,000 to 200,000 per cm, and no gap is given where it ends well below the cells' lowest transitions. The index is at 633 nm, from ε∞ in a finite field, with that spectrum's dispersion.", "check_against_measurements": {"summary": "Against measurements on dense films and bulk glasses of oxides and oxynitrides, this method's mean error, and its root-mean-square error in a change, were: density 1% low and 5% (45 cases); Young's modulus 18% low and 21% (29 cases); index 1% high and 3% (34 cases); dielectric constant κ 3% low and 37% (76 cases); Tauc gap 13% low and 23% (31 cases, and 1 with no value). Over amorphous materials of all sorts, they were 1% high and 2% for 50 bond lengths, and 1% high and 13% for 53 coordination numbers. No formation energy or thermal conductivity was compared.", "properties": {"density": {"bar": "met", "least_change_taken_as_resolved": "12%"}, "Young's modulus": {"bar": "missed, with an error in a change of 21% (23% among films), against a bar of 11% and 64% for predicting no change", "least_change_taken_as_resolved": "26%"}, "refractive index": {"bar": "missed, with an error in a change of 4.1% among films, against a bar of 3.5% and 19% for predicting no change", "least_change_taken_as_resolved": "7%"}, "dielectric constant κ": {"bar": "missed, with an error in a change of 37% (45% among films), against a bar of 15% and 90% for predicting no change", "least_change_taken_as_resolved": "57%"}, "Tauc gap": {"bar": "missed, with an error in a change of 23%, against a bar of 9% and 39% for predicting no change", "least_change_taken_as_resolved": "26%"}, "mean bond length": {"bar": "missed, with an error in a change of 2.7% among films, against a bar of 2% and 22% for predicting no change", "least_change_taken_as_resolved": "4%"}, "mean coordination number": {"bar": "missed, with an error in a change of 13% (15% among films), against a bar of 10% and 69% for predicting no change", "least_change_taken_as_resolved": "17%"}}}, "atoms_in_the_cell": {"Al": 3, "La": 3, "O": 60, "Y": 34}, "density_g_per_cm3": 5.277, "youngs_modulus_gpa": 127.071, "mean_coordination": 6.2, "mean_bond_length_angstrom": 2.288, "formation_energy_ev_per_atom": -3.77, "bulk_modulus_gpa": 112.918, "shear_modulus_gpa": 48.41, "failures": [], "structure_from_the_learned_potential": {"cubic_cell_side_angstrom": 11.204, "positions_angstrom": {"Al": [[3.736, 2.569, 10.345], [10.086, 5.922, 4.431], [5.99, 3.026, 8.782]], "La": [[1.682, 7.68, 3.352], [11.061, 6.265, 0.131], [6.147, 11.197, 10.661]], "O": [[5.229, 4.643, 2.68], [9.578, 9.651, 6.949], [6.931, 1.449, 5.133], [2.439, 5.601, 7.519], [6.89, 10.102, 6.84], [9.724, 2.918, 0.141], [5.879, 7.38, 4.822], [10.32, 4.144, 4.382], [5.004, 10.793, 8.579], [0.447, 3.084, 2.097], [5.332, 2.562, 7.084], [3.816, 7.627, 2.243], [9.252, 4.302, 7.202], [11.099, 8.497, 10.397], [0.356, 6.429, 5.258], [2.305, 1.633, 3.667], [9.605, 1.296, 6.405], [7.396, 1.852, 8.785], [7.558, 1.185, 0.924], [5.11, 10.137, 1.385], [8.568, 6.399, 5.199], [4.701, 10.707, 4.338], [1.913, 5.471, 2.898], [2.489, 9.636, 10.68], [3.703, 0.889, 11.032], [5.304, 1.815, 2.591], [4.949, 6.154, 11.132], [1.268, 10.091, 7.934], [7.721, 4.886, 1.139], [1.016, 3.134, 6.441], [6.202, 8.621, 10.346], [7.678, 9.869, 3.791], [11.176, 4.468, 9.519], [3.787, 8.084, 8.993], [9.562, 6.069, 2.729], [2.21, 2.046, 9.158], [3.068, 0.832, 6.711], [0.542, 0.761, 0.479], [4.224, 3.723, 9.007], [0.448, 11.006, 5.238], [2.188, 6.614, 10.779], [7.708, 7.602, 7.753], [10.279, 1.411, 9.067], [0.076, 7.938, 1.793], [5.566, 2.468, 10.506], [8.516, 10.36, 9.863], [10.048, 8.709, 4.473], [1.929, 10.296, 2.647], [7.611, 3.236, 3.185], [9.958, 10.456, 1.734], [9.064, 6.71, 10.353], [5.197, 6.396, 7.49], [2.884, 3.6, 0.284], [2.529, 8.466, 5.457], [6.772, 4.461, 5.325], [9.524, 1.43, 3.526], [11.117, 7.32, 7.924], [3.516, 4.267, 5.215], [7.128, 7.612, 2.049], [7.017, 4.487, 9.039]], "Y": [[9.202, 8.508, 2.47], [7.098, 6.615, 11.204], [0.439, 1.136, 7.268], [5.746, 8.614, 8.236], [5.53, 8.872, 3.226], [9.07, 3.464, 9.255], [0.367, 0.972, 2.716], [7.941, 8.455, 5.699], [0.804, 2.795, 10.884], [9.388, 8.395, 9.01], [6.361, 3.242, 1.196], [7.3, 5.556, 7.118], [8.488, 0.218, 7.958], [0.281, 8.651, 6.22], [0.746, 9.756, 0.749], [4.169, 8.371, 0.126], [5.415, 0.442, 6.428], [8.643, 2.991, 5.341], [7.115, 5.745, 3.406], [3.14, 3.135, 7.183], [9.554, 10.919, 4.893], [5.338, 3.174, 4.443], [2.595, 10.811, 4.939], [7.234, 0.783, 3.064], [3.665, 0.523, 2.002], [3.835, 5.828, 9.24], [1.433, 3.74, 4.133], [3.537, 5.39, 1.481], [3.835, 6.428, 5.869], [1.625, 8.177, 9.113], [0.216, 5.143, 7.349], [9.506, 3.741, 2.204], [2.924, 11.128, 9.063], [9.505, 0.661, 11.188]]}}, "structure_relaxed_by_dft": {"cubic_cell_side_angstrom": 11.213, "positions_angstrom": {"Al": [[3.737, 2.573, 10.352], [10.095, 5.922, 4.43], [5.99, 3.033, 8.785]], "La": [[1.683, 7.683, 3.357], [11.081, 6.276, 0.134], [6.149, 11.211, 10.665]], "O": [[5.238, 4.654, 2.685], [9.582, 9.661, 6.951], [6.95, 1.439, 5.143], [2.44, 5.596, 7.523], [6.9, 10.11, 6.845], [9.743, 2.909, 0.139], [5.886, 7.392, 4.848], [10.326, 4.146, 4.383], [5.0, 10.794, 8.585], [0.455, 3.079, 2.103], [5.333, 2.572, 7.087], [3.817, 7.637, 2.246], [9.257, 4.302, 7.208], [11.109, 8.538, 10.401], [0.353, 6.43, 5.264], [2.317, 1.632, 3.682], [9.622, 1.291, 6.392], [7.392, 1.852, 8.77], [7.567, 1.199, 0.929], [5.13, 10.156, 1.4], [8.575, 6.402, 5.19], [4.717, 10.725, 4.349], [1.92, 5.475, 2.905], [2.499, 9.647, 10.683], [3.712, 0.89, 11.036], [5.299, 1.824, 2.593], [4.953, 6.152, 11.145], [1.26, 10.103, 7.936], [7.732, 4.876, 1.134], [1.014, 3.142, 6.446], [6.196, 8.621, 10.354], [7.684, 9.864, 3.786], [11.183, 4.477, 9.526], [3.786, 8.084, 8.989], [9.581, 6.07, 2.725], [2.222, 2.059, 9.174], [3.064, 0.841, 6.72], [0.55, 0.766, 0.482], [4.233, 3.728, 9.016], [0.449, 11.008, 5.234], [2.198, 6.639, 10.807], [7.718, 7.604, 7.761], [10.283, 1.41, 9.065], [0.085, 7.952, 1.792], [5.572, 2.461, 10.504], [8.508, 10.38, 9.87], [10.065, 8.713, 4.463], [1.941, 10.304, 2.654], [7.604, 3.243, 3.194], [9.977, 10.459, 1.742], [9.074, 6.762, 10.411], [5.198, 6.381, 7.51], [2.898, 3.609, 0.29], [2.52, 8.481, 5.458], [6.774, 4.458, 5.332], [9.53, 1.438, 3.513], [11.118, 7.333, 7.936], [3.518, 4.272, 5.22], [7.124, 7.609, 2.061], [7.029, 4.489, 9.051]], "Y": [[9.211, 8.503, 2.465], [7.097, 6.614, 0.011], [0.447, 1.135, 7.257], [5.752, 8.617, 8.244], [5.534, 8.873, 3.234], [9.076, 3.463, 9.266], [0.376, 0.973, 2.726], [7.939, 8.456, 5.705], [0.807, 2.803, 10.897], [9.392, 8.416, 9.026], [6.359, 3.24, 1.192], [7.303, 5.555, 7.123], [8.511, 0.226, 7.956], [0.274, 8.667, 6.226], [0.756, 9.772, 0.753], [4.171, 8.374, 0.124], [5.426, 0.447, 6.444], [8.65, 2.989, 5.343], [7.126, 5.735, 3.404], [3.139, 3.147, 7.191], [9.559, 10.926, 4.874], [5.337, 3.178, 4.447], [2.605, 10.818, 4.944], [7.212, 0.772, 3.068], [3.668, 0.523, 1.999], [3.828, 5.83, 9.258], [1.433, 3.746, 4.139], [3.542, 5.399, 1.49], [3.844, 6.429, 5.881], [1.623, 8.192, 9.12], [0.207, 5.15, 7.354], [9.515, 3.727, 2.208], [2.921, 11.142, 9.068], [9.516, 0.655, 11.2]]}}, "run_times": ["melt and quench on the learned potential PET-MAD-S 1.6 (with VASP's single points, to correct its pressure), 6 runs (100 atoms): 8,146 to 15,753 s each on 4 vCPUs (AMD EPYC).", "r²SCAN+rVV10 relaxation in VASP, 5 runs (100 atoms): 310 to 1,238 s each on 16 vCPUs (AMD EPYC, Intel Xeon).", "r²SCAN response to a field in VASP, 3 runs (100 atoms): 1,813 to 2,669 s each on 16 vCPUs (AMD EPYC, Intel Xeon).", "r²SCAN+rVV10 force constants in VASP, 3 runs (100 atoms): 886 to 940 s each on 16 vCPUs (AMD EPYC, Intel Xeon).", "r²SCAN+rVV10 elastic constants in VASP, 5 runs (100 atoms): 1,001 to 1,176 s each on 16 vCPUs (AMD EPYC, Intel Xeon).", "HSE06 levels in VASP, 3 runs (100 atoms): 365 to 639 s each on 16 vCPUs (AMD EPYC, Intel Xeon).", "r²SCAN optical spectrum in VASP, 3 runs (100 atoms): 804 to 1,278 s each on 16 vCPUs (Intel Xeon)."]}